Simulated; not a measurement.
{"material": "amorphous SiO₂/largely crystalline HfO₂ with an oxide layer of 50% Be and 50% Mg", "family": "dipole layers between amorphous silica and largely crystalline hafnia", "design": {"dopant": "Mg", "codopant": "Be", "share": 50}, "added_cations_1e14_per_cm2": {"Be": 3.63, "Mg": 3.63}, "method": "Learned potentials made this structure. NEP89 quenched the two films, and PET-MAD relaxed them, and then, with every mass set to 25 u, melted the middle of the stack at 5000 K, held it at 3200 K for 4.5 ps, cooled it to 1400 K in 9 ps and then to 100 K, and relaxed it. r²SCAN at 500 eV (PAW, Γ point, dipole correction) then relaxed it for up to 12 steps, towards 0.12 eV/Å. Atoms tagged 0 stayed where the potentials put them, and those tagged 2 moved as one body. The undoped stacks' and crystalline oxides' values were calculated beforehand in the DFT code, with the same PAW files. A threshold shift is the vacuum step of a blank, which is the same stack with a layer of HfO₂, less this stack's.", "check_against_measurements": "This method missed its check: for six elements, differences between mean shifts were 0.32 V off, where 0.25 was allowed and predicting no change gives 0.44. That supports a large change's direction, and not its size. The other quantities are unchecked. No measured shift was compared for Be.", "limits": "There is no silicon channel, gate metal or fixed charge, and the layer was put at the interface by hand. The potentials have no explicit long-range electrostatics. PET-MAD's energies favour large dipoles more than r²SCAN's do, so it probably exaggerates differences between layers. The slab's free faces can set its gap. The melt's height is fixed by an assumed volume for each oxide, which the added thickness mostly repeats.", "note": "This is one small glass. Its step scatters from glass to glass by 0.6 to 1.2 V, depending on the layer, so only the mean of many is a prediction. A state's shares are as the DFT code divides it among the atoms, and another division would give other shares.", "zero_of_the_shifts": "The blank only adds HfO₂ to HfO₂, which should shift nothing, yet its vacuum step lies 0.26 ± 0.05 V from that of the stack with no layer, for an unknown cause. So the zero of these shifts is unsure by about that much, and those from the blank were mostly more negative than the measured ones. This layer's mean shift is negative from the blank and positive from the stack with no layer, so the calculation doesn't show which way it moves a threshold.", "threshold_shift_of_all_cells_V": {"mean": -0.134, "standard_error": 0.073, "cells": 125, "mean_from_the_stack_with_no_layer": 0.137}, "r2SCAN": {"vacuum_step_hafnia_less_silica_eV": -1.174, "slab_gap_eV": 4.24, "highest_filled_state_shares": {"Si": 0.0, "O": 0.95, "Hf": 0.04, "Be": 0.0, "Mg": 0.01}, "lowest_empty_state_shares": {"Si": 0.0, "O": 0.39, "Hf": 0.61, "Be": 0.0, "Mg": 0.0}, "threshold_shift_V": -0.801, "largest_force_left_eV_per_angstrom": 0.089, "dopants": {"Be": {"effective_coordination_number": 3.41, "oxygen_bond_angstrom": 1.599, "share_of_its_oxygens_on_Si": 0.38, "share_of_its_oxygens_on_Hf": 0.69}, "Mg": {"effective_coordination_number": 3.95, "oxygen_bond_angstrom": 2.008, "share_of_its_oxygens_on_Si": 0.71, "share_of_its_oxygens_on_Hf": 0.59}}, "Si_O_Si_bridges": 40, "oxygens_on_one_Si": 16, "O_O_bonds": 0}, "structure_from_the_learned_potentials": {"cell_angstrom": [10.5, 10.5, 28.0], "elements": "Si Si O O O Si O Si Si O O Si O O Si O O O O O O Si O O Si Si Si Si O O O Si O O O O Si O Si O O O O O Si O O O Si O O Si O Si O O Si O O O Si O Si O O O O O Si O Si O O O O Hf O Hf O Hf O O Hf O Hf Hf O O Hf O O O Hf O Hf O Hf O O O Hf O Hf O Hf Hf O Hf O O O O O O O O O O O O Hf O O O O Hf Hf O O Hf O O O Hf Hf Hf O Hf O O Hf O O O Be Be Be O O Mg O O Be Mg O Mg O O O Mg", "tags": "0110110001000111101101101011110110011101111111001001001110100000110001002121111122221222211212122111112211122121112121212212121212222122211122111111111111111111", "positions_angstrom": [[5.265, 9.789, 6.314], [7.552, 5.732, 9.344], [1.687, 6.389, 13.236], [4.364, 3.748, 6.718], [8.504, 5.053, 10.496], [0.219, 6.375, 12.529], [2.082, 4.79, 7.369], [4.171, 7.804, 8.327], [0.012, 1.104, 7.04], [3.09, 9.542, 11.883], [4.382, 6.175, 8.046], [0.307, 8.926, 6.049], [2.952, 1.602, 7.523], [0.563, 2.005, 13.735], [9.402, 8.727, 11.425], [1.71, 1.329, 11.636], [5.719, 8.734, 11.562], [5.263, 8.869, 7.691], [9.737, 5.631, 13.543], [9.338, 10.259, 11.874], [6.665, 4.502, 8.839], [4.153, 8.352, 11.463], [1.771, 2.924, 9.283], [0.81, 10.486, 6.152], [0.979, 2.594, 12.297], [8.231, 9.89, 6.286], [2.267, 4.908, 13.642], [6.678, 7.393, 11.672], [1.411, 4.445, 14.917], [0.127, 7.966, 12.178], [0.596, 0.721, 8.538], [5.824, 1.994, 12.421], [3.572, 5.0, 16.61], [3.448, 6.298, 5.678], [4.139, 8.991, 5.387], [9.136, 8.809, 14.716], [3.119, 0.597, 11.392], [7.872, 2.216, 9.591], [2.056, 1.378, 8.856], [3.878, 7.4, 12.728], [9.377, 8.352, 9.86], [10.17, 3.031, 11.332], [6.75, 6.891, 10.131], [2.886, 7.499, 15.498], [9.992, 4.467, 10.422], [4.368, 1.296, 12.089], [1.498, 8.148, 5.258], [10.365, 4.466, 8.845], [1.591, 1.23, 14.819], [6.758, 9.815, 5.627], [2.825, 8.132, 7.468], [6.5, 3.014, 9.592], [8.307, 6.558, 8.138], [2.994, 7.885, 5.861], [3.882, 7.947, 9.917], [3.075, 0.523, 9.777], [4.051, 6.468, 16.005], [8.932, 0.849, 6.677], [6.191, 6.253, 12.648], [9.318, 9.075, 5.36], [3.603, 5.219, 6.938], [0.397, 2.699, 6.93], [4.455, 2.186, 7.325], [5.073, 0.924, 6.488], [5.999, 3.087, 11.198], [0.403, 5.587, 11.129], [5.297, 2.321, 8.724], [10.45, 8.149, 7.467], [1.056, 3.74, 8.039], [8.067, 8.107, 12.171], [9.045, 8.014, 8.297], [8.076, 9.159, 7.719], [2.071, 5.732, 22.682], [0.38, 4.163, 17.225], [9.067, 5.732, 22.679], [9.139, 7.81, 16.378], [7.076, 2.532, 17.982], [3.779, 5.618, 18.675], [0.658, 1.458, 16.182], [0.234, 0.261, 18.401], [9.06, 2.923, 22.738], [2.066, 0.482, 22.688], [0.318, 1.774, 22.316], [0.322, 0.52, 20.733], [9.976, 4.875, 15.45], [9.073, 9.611, 21.219], [9.072, 0.483, 22.69], [0.317, 3.246, 20.93], [3.819, 7.022, 22.315], [1.723, 1.629, 18.515], [4.491, 7.238, 17.432], [5.568, 8.172, 22.742], [7.343, 0.667, 18.522], [5.564, 0.481, 22.675], [2.182, 8.432, 17.289], [7.327, 0.515, 20.732], [2.07, 4.359, 21.211], [0.349, 9.197, 17.105], [3.735, 9.821, 16.989], [6.26, 9.326, 14.687], [7.053, 2.389, 15.855], [5.55, 10.152, 19.022], [9.064, 4.357, 21.213], [7.305, 5.768, 20.732], [0.179, 5.7, 18.561], [3.696, 0.651, 18.579], [2.829, 2.25, 15.252], [5.562, 4.362, 21.215], [2.071, 2.924, 22.739], [9.276, 7.218, 18.501], [2.069, 8.174, 22.741], [1.956, 10.234, 14.452], [2.111, 9.695, 19.012], [3.971, 2.348, 17.676], [7.323, 8.492, 20.93], [9.138, 4.534, 19.16], [5.564, 5.73, 22.693], [8.941, 9.754, 19.17], [3.807, 0.513, 20.727], [6.214, 4.2, 15.851], [5.57, 9.603, 21.212], [5.561, 2.922, 22.739], [2.022, 6.915, 18.519], [3.82, 8.488, 20.922], [7.42, 8.608, 17.464], [3.814, 1.772, 22.308], [5.685, 9.192, 16.539], [3.816, 3.236, 20.914], [9.128, 1.067, 17.502], [7.318, 7.021, 22.317], [0.322, 8.492, 20.92], [0.323, 5.769, 20.728], [7.311, 3.242, 20.92], [2.087, 3.058, 17.134], [0.322, 7.026, 22.31], [2.07, 9.61, 21.213], [3.823, 5.765, 20.731], [7.894, 10.013, 13.766], [5.783, 2.442, 14.007], [5.416, 6.582, 15.131], [7.314, 1.776, 22.311], [9.074, 8.172, 22.742], [2.189, 4.399, 19.007], [8.403, 0.986, 14.955], [6.689, 5.621, 15.516], [8.305, 8.335, 18.779], [9.542, 1.645, 16.019], [8.902, 3.189, 15.748], [5.463, 4.696, 19.099], [7.299, 4.292, 18.716], [6.317, 0.566, 16.709], [8.145, 6.081, 15.845], [4.86, 6.31, 13.409], [4.433, 3.517, 15.055], [1.99, 3.839, 12.438], [8.608, 1.405, 11.109], [0.186, 6.546, 16.454], [3.857, 5.028, 13.885], [7.088, 0.972, 12.346], [2.388, 8.459, 13.715]]}, "structure_after_r2SCAN": {"cell_angstrom": [10.5, 10.5, 28.0], "elements": "Si Si O O O Si O Si Si O O Si O O Si O O O O O O Si O O Si Si Si Si O O O Si O O O O Si O Si O O O O O Si O O O Si O O Si O Si O O Si O O O Si O Si O O O O O Si O Si O O O O Hf O Hf O Hf O O Hf O Hf Hf O O Hf O O O Hf O Hf O Hf O O O Hf O Hf O Hf Hf O Hf O O O O O O O O O O O O Hf O O O O Hf Hf O O Hf O O O Hf Hf Hf O Hf O O Hf O O O Be Be Be O O Mg O O Be Mg O Mg O O O Mg", "tags": "0110110001000111101101101011110110011101111111001001001110100000110001002121111122221222211212122111112211122121112121212212121212222122211122111111111111111111", "positions_angstrom": [[5.265, 9.789, 6.314], [7.517, 5.757, 9.332], [1.632, 6.478, 13.206], [4.364, 3.748, 6.718], [8.483, 5.12, 10.492], [0.214, 6.524, 12.424], [2.082, 4.79, 7.369], [4.171, 7.804, 8.327], [0.012, 1.104, 7.04], [3.117, 9.66, 11.919], [4.382, 6.175, 8.046], [0.307, 8.926, 6.049], [2.952, 1.602, 7.523], [0.434, 2.055, 13.649], [9.356, 8.803, 11.395], [1.693, 1.412, 11.616], [5.712, 8.782, 11.554], [5.263, 8.869, 7.691], [9.652, 5.839, 13.39], [9.232, 10.34, 11.805], [6.665, 4.502, 8.839], [4.139, 8.43, 11.438], [1.777, 2.924, 9.277], [0.81, 10.486, 6.152], [0.919, 2.668, 12.251], [8.231, 9.89, 6.286], [2.197, 4.995, 13.617], [6.654, 7.419, 11.636], [1.291, 4.633, 14.917], [0.163, 8.131, 12.125], [0.596, 0.721, 8.538], [5.774, 2.174, 12.375], [3.385, 5.541, 16.522], [3.448, 6.298, 5.678], [4.139, 8.991, 5.387], [9.105, 9.098, 14.529], [3.115, 0.705, 11.383], [7.857, 2.249, 9.534], [2.056, 1.378, 8.856], [3.79, 7.449, 12.639], [9.38, 8.379, 9.844], [10.133, 3.12, 11.289], [6.682, 6.914, 10.088], [2.798, 7.946, 15.354], [9.976, 4.56, 10.4], [4.328, 1.454, 12.075], [1.498, 8.148, 5.258], [10.365, 4.466, 8.845], [1.471, 1.428, 14.801], [6.758, 9.815, 5.627], [2.825, 8.132, 7.468], [6.489, 3.04, 9.564], [8.307, 6.558, 8.138], [2.994, 7.885, 5.861], [3.852, 8.026, 9.899], [3.076, 0.539, 9.781], [3.962, 6.941, 15.874], [8.932, 0.849, 6.677], [6.144, 6.295, 12.62], [9.318, 9.075, 5.36], [3.603, 5.219, 6.938], [0.397, 2.699, 6.93], [4.455, 2.186, 7.325], [5.073, 0.924, 6.488], [5.963, 3.229, 11.14], [0.396, 5.719, 11.036], [5.297, 2.321, 8.724], [10.45, 8.149, 7.467], [1.056, 3.74, 8.039], [8.066, 8.091, 12.1], [9.045, 8.014, 8.297], [8.076, 9.159, 7.719], [1.878, 6.446, 22.514], [0.169, 4.658, 17.134], [8.874, 6.446, 22.511], [8.948, 8.253, 16.264], [6.917, 3.101, 17.862], [3.596, 6.289, 18.526], [0.518, 1.819, 16.109], [0.063, 0.897, 18.192], [8.867, 3.636, 22.57], [1.873, 1.195, 22.52], [0.125, 2.487, 22.148], [0.129, 1.234, 20.564], [9.803, 5.306, 15.343], [8.881, 10.325, 21.051], [8.879, 1.197, 22.522], [0.124, 3.96, 20.762], [3.626, 7.735, 22.146], [1.582, 2.29, 18.34], [4.521, 7.752, 17.222], [5.376, 8.885, 22.573], [7.173, 1.258, 18.398], [5.372, 1.195, 22.507], [1.951, 9.107, 16.955], [7.134, 1.228, 20.564], [1.877, 5.073, 21.043], [0.074, 9.756, 16.967], [3.59, 10.387, 16.853], [6.181, 9.636, 14.674], [7.031, 2.788, 15.721], [5.356, 10.764, 18.864], [8.871, 5.071, 21.044], [7.112, 6.482, 20.564], [0.053, 6.278, 18.402], [3.495, 1.28, 18.382], [2.698, 2.47, 15.071], [5.369, 5.075, 21.047], [1.878, 3.638, 22.571], [9.188, 7.832, 18.37], [1.876, 8.888, 22.572], [1.774, 10.36, 14.631], [1.897, 10.357, 18.779], [3.825, 2.928, 17.348], [7.13, 9.206, 20.761], [8.937, 5.208, 18.984], [5.371, 6.443, 22.525], [8.786, 10.396, 19.009], [3.614, 1.226, 20.559], [6.118, 4.548, 15.677], [5.377, 10.317, 21.043], [5.369, 3.636, 22.571], [1.912, 7.602, 18.214], [3.627, 9.202, 20.754], [7.286, 9.133, 17.37], [3.621, 2.486, 22.14], [5.539, 9.697, 16.504], [3.623, 3.95, 20.746], [8.902, 1.653, 17.291], [7.125, 7.735, 22.148], [0.129, 9.206, 20.751], [0.13, 6.483, 20.559], [7.119, 3.956, 20.752], [1.922, 3.668, 16.888], [0.129, 7.739, 22.142], [1.878, 10.324, 21.045], [3.63, 6.479, 20.562], [7.798, 10.286, 13.696], [5.749, 2.654, 13.939], [5.251, 6.85, 14.919], [7.122, 2.489, 22.142], [8.881, 8.885, 22.574], [1.981, 5.102, 18.864], [8.331, 1.287, 14.805], [6.545, 5.971, 15.322], [8.223, 8.953, 18.626], [9.432, 2.025, 15.796], [8.862, 3.56, 15.464], [5.277, 5.341, 18.94], [7.101, 4.889, 18.524], [6.193, 1.077, 16.566], [7.988, 6.472, 15.73], [4.767, 6.376, 13.336], [4.364, 3.651, 15.077], [1.88, 3.935, 12.424], [8.589, 1.502, 11.055], [0.021, 7.028, 16.285], [3.781, 5.079, 13.812], [7.02, 1.138, 12.253], [2.256, 8.654, 13.576]]}, "run_times": ["melt and quench of 2 cells with the learned potential PET-MAD, 64 runs (160 atoms): 2,148 to 7,943 s each on 4 vCPUs (AMD EPYC, Intel Xeon).", "r²SCAN relaxation, 126 runs (160 atoms): 101 to 791 s each on 16 vCPUs (AMD EPYC, Intel Xeon).", "HSE06 single point, 4 runs (160 atoms): 426 to 880 s each on 16 vCPUs (AMD EPYC, Intel Xeon)."]}